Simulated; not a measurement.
{"material": "ZrO2 with Ca on 6.25% of the cation sites and Mo on 6.25% of the cation sites, stress-free", "series": ["Fluorite oxides with 2 Ca on cation sites and 2 Mo on cation sites, in a cell of 32 formula units, stress-free: the host changes", "ZrO2 with 2 X on cation sites and 2 Mo on cation sites, in a cell of 32 formula units, stress-free: the element X changes", "ZrO2 with n Ca on cation sites and n Mo on cation sites, in a cell of 32 formula units, stress-free: the number n changes"], "method": "Plane-wave PAW DFT in our DFT code, with static nuclei, in a neutral periodic cell of 32 formula units, Zr28Ca2Mo2O64. Structures were searched with the learned potential PET-MAD, which also proposed the steps, and relaxed on r²SCAN+rVV10's forces at the k-point (¼, ¼, ¼). Values in r²SCAN, PBEsol and LDA are each relaxed again in that functional, on its own lattice, and HSE06's are single points on the r²SCAN+rVV10 structures. Energies, gaps and charges are taken on four k-points that include Γ, after a search for lower electronic states, which also tries spin in the main method, and in the others if the gap is narrow. A gap is between the last filled and the first empty level there, a defect's included. The smooth cutoff is centred at 570 eV, or 510 eV in HSE06. The cell's edges are free and its angles held. The polar phase's long axis is a, its polar and spacer layers alternate along b, and its polar axis is c. Space groups are those of the pure oxides. The starting state was tested for a plateau by relaxing its atoms further, towards 0.001 eV/Å, and then its cell if they moved, and any fall of over 0.5 meV per formula unit was kept. The reversed states and any minimum on a route weren't tested so. The cations are in one fixed quasi-random arrangement. Coordinations are Hoppe's effective ones, with their weighted bond lengths. The dopants' and vacancies' sites aren't searched again in the reversed state, so it can differ in energy. Uniform reversal is a climbing elastic band on which the rows of anions along c are held in step, as is the ions' net shift along a and b. The atoms are otherwise free. A barrier is its top over the starting state. That top wasn't tested for a second unstable direction, so a lower way may lie beside it. The polarisation is half the charge that a reversal moves along c, by Berry phases. Those phases, and the images' and the reversed state's energies, are at (¼, ¼, ¼). The steepest slope is the field along c at which the band's own path would run downhill throughout. Nothing is relaxed in a field, so it only estimates the intrinsic coercive field. Real films switch by nuclei and moving walls, at lower fields. The free path holds no atoms, and its barrier depends on the cell's size. It was searched with PET-MAD, on which its way between the saddles rests. The other methods have only the saddle that is highest in the main one.", "known_errors": ["The checks against measurements give mean differences, for r²SCAN+rVV10 unless another method is named. Our marks were set beforehand. A value's is in brackets, and changes between compositions or stresses have to be within 50% of their size, with 80% going the right way.", "The polarisation by the tetragonal route, against spontaneous ones inferred from Y-doped HfO2 films: 12% off on 3 values (mark 20%). This met our marks.", "That polarisation, against √3 times the remanent one of (111) HfO2 films with Ce, Y or Zr: 2.1 times as large on 5 values (mark 20%); the changes are 46% off; 2 of 2 go the right way. This missed our marks. A remanent value counts only the part of a film that is polar and switches.", "The steepest slope of a uniform reversal's energy against its polarisation, on the route where it's least, against the coercive fields along c of (111) HfO2 films with Ce, Y or Zr: 7.7 times as large on 5 values (mark 50%). This missed our marks. Films switch by nuclei and moving walls.", "Barriers have no measured values. Other dopants weren't checked, nor the effects of vacancies or strain.", "VASP's r²SCAN+rVV10 differs by 4% on 22 barriers (of 74 meV per formula unit on average).", "In undoped crystals, on 24 barriers (of 106 meV per formula unit on average), the differences from the RPA are 5% for r²SCAN+rVV10, 7% for r²SCAN, 5% for PBEsol, 9% for LDA and 12% for HSE06.", "The free path is searched twice, the second time harder, and the lower sound one is kept. ", "Our DFT code warns that the Berry phases' mesh is coarse, but 2×2×4 k-points changed 15 polarisations by 0.3% at most.", "Another quasi-random arrangement of the dopants changed 48 uniform barriers by 11% on average, and 37 meV per formula unit at most."], "doubts": ["Some of these results are doubtful; see the notes after them."], "starting_state": {"r²SCAN+rVV10": {"a_b_c_A": [5.275, 5.067, 5.093], "volume_per_cation_site_A3": 34.04, "by_element": {"Ca": {"coordination": 6.7, "bond_A": 2.301, "bader_charge_e": 1.59}, "Zr": {"coordination": 6.6, "bond_A": 2.141, "bader_charge_e": 2.69}, "Mo": {"coordination": 5.9, "bond_A": 1.953, "bader_charge_e": 2.85}, "O": {"coordination": 3.2, "bond_A": 2.124, "bader_charge_e": -1.31}}, "mean_anion_shifts_from_fluorite_A": {"tetragonal_along_a": 0.359, "polar_along_c": 0.276, "antipolar_along_c": 0.268}}, "gap_eV": {"r²SCAN+rVV10": 2.26, "HSE06": 3.25}}, "uniform_reversal": {"by the tetragonal structure": {"motion": "The threefold oxygens go back through their fluorite sites, and the same layers end polar.", "barrier_meV_per_formula_unit": {"r²SCAN+rVV10": 15.0, "r²SCAN": 10.4, "PBEsol": 16.7, "LDA": 18.9, "HSE06": 7.7}, "HSE06_along_the_band": {"about": "The r²SCAN+rVV10 top is image 3, where the start is 0. HSE06 was run on each inner image whose r²SCAN+rVV10 energy over the start is positive and exceeds 80% of HSE06's at that top, and its highest counts as its top. Its own path wasn't relaxed.", "energy_by_image_meV_per_formula_unit": {"2": 4.1, "3": 7.7, "4": 6.4, "8": 5.8, "9": 5.8, "10": -1.2}}, "polarisation_uC_per_cm2": {"r²SCAN+rVV10": 52.2, "r²SCAN": 48.7, "PBEsol": 52.9, "LDA": 55.8}, "steepest_slope_as_a_field_there_and_back_MV_per_cm": {"r²SCAN+rVV10": [6.2, 6.5], "r²SCAN": [4.8, 5.2], "PBEsol": [5.9, 6.8], "LDA": [7.7, 8.6]}, "reversed_state's_energy_meV_per_formula_unit": {"r²SCAN+rVV10": -8.0, "r²SCAN": -8.1, "PBEsol": -7.5, "LDA": -7.4}, "r²SCAN+rVV10": {"band": "It began as a straight one by the undistorted tetragonal structure, since a band by way of the relaxed tetragonal minimum was higher.", "anions'_mean_travel_against_the_cations_A": 0.557, "effective_charge_of_an_anion_over_that_travel_e": -1.99, "images": {"charge_switched_uC_per_cm2": [0.0, 7.9, 15.8, 23.9, 33.9, 43.4, 51.2, 59.8, 70.1, 77.5, 88.4, 96.4, 104.4], "energy_meV_per_formula_unit": [0.0, 4.2, 11.7, 15.0, 10.8, 0.9, -7.0, 1.7, 11.6, 14.1, 7.3, -2.9, -8.0], "largest_force_left_eV_per_A": 0.07}}, "top": {"r²SCAN+rVV10": {"a_b_c_A": [5.281, 5.099, 5.098], "volume_per_cation_site_A3": 34.32, "by_element": {"Ca": {"coordination": 7.0, "bond_A": 2.329, "bader_charge_e": 1.59}, "Zr": {"coordination": 6.3, "bond_A": 2.132, "bader_charge_e": 2.69}, "Mo": {"coordination": 4.6, "bond_A": 1.867, "bader_charge_e": 2.85}, "O": {"coordination": 3.0, "bond_A": 2.109, "bader_charge_e": -1.31}}, "mean_anion_shifts_from_fluorite_A": {"tetragonal_along_a": 0.328, "polar_along_c": 0.145, "antipolar_along_c": 0.136}}, "gap_eV": {"r²SCAN+rVV10": 2.43, "HSE06": 3.43}}}, "with the layers changing roles": {"motion": "The spacer layers turn polar as the polar ones turn into spacers. Halfway is the Pbcn structure, or the tetragonal one where the antipolar shift vanishes.", "barrier_meV_per_formula_unit": {"r²SCAN+rVV10": 22.0, "r²SCAN": 17.6, "PBEsol": 23.7, "LDA": 26.3, "HSE06": 15.7}, "polarisation_uC_per_cm2": {"r²SCAN+rVV10": 52.7, "r²SCAN": 49.3, "PBEsol": 53.4, "LDA": 56.3}, "steepest_slope_as_a_field_there_and_back_MV_per_cm": {"r²SCAN+rVV10": [7.5, 7.3], "r²SCAN": [6.6, 6.3], "PBEsol": [7.1, 7.8], "LDA": [9.0, 8.9]}, "reversed_state's_energy_meV_per_formula_unit": {"r²SCAN+rVV10": -3.4, "r²SCAN": -3.2, "PBEsol": -3.2, "LDA": -2.8}, "antipolar_shift_near_halfway_A": {"r²SCAN+rVV10": 0.0, "r²SCAN": 0.0, "PBEsol": 0.0, "LDA": 0.01}, "r²SCAN+rVV10": {"note": "A structure on the way lies below both polar states, so they're only metastable against it.", "anions'_mean_travel_against_the_cations_A": 0.563, "effective_charge_of_an_anion_over_that_travel_e": -1.99, "images": {"charge_switched_uC_per_cm2": [0.0, 6.4, 13.0, 19.4, 24.6, 32.6, 43.3, 52.8, 62.5, 72.7, 79.4, 86.9, 93.4, 99.5, 105.4], "energy_meV_per_formula_unit": [0.0, 2.9, 9.1, 13.8, 14.9, 11.6, 2.0, -5.8, 7.0, 19.0, 21.9, 18.2, 9.2, 0.4, -3.4], "largest_force_left_eV_per_A": 0.08}}, "top": {"r²SCAN+rVV10": {"a_b_c_A": [5.279, 5.1, 5.097], "volume_per_cation_site_A3": 34.3, "by_element": {"Ca": {"coordination": 7.0, "bond_A": 2.324, "bader_charge_e": 1.59}, "Zr": {"coordination": 6.2, "bond_A": 2.131, "bader_charge_e": 2.69}, "Mo": {"coordination": 4.8, "bond_A": 1.883, "bader_charge_e": 2.85}, "O": {"coordination": 3.0, "bond_A": 2.109, "bader_charge_e": -1.31}}, "mean_anion_shifts_from_fluorite_A": {"tetragonal_along_a": 0.325, "polar_along_c": -0.141, "antipolar_along_c": 0.132}}, "gap_eV": {"r²SCAN+rVV10": 2.31, "HSE06": 3.31}}}, "across the cation planes": {"motion": "The threefold oxygens go on through a plane of cations, by the Pbcm structure. That moves charge the opposite way to the other two routes.", "barrier_meV_per_formula_unit": {"r²SCAN+rVV10": 113.3, "r²SCAN": 125.9, "PBEsol": 117.7, "LDA": 115.0, "HSE06": 144.2}, "polarisation_uC_per_cm2": {"r²SCAN+rVV10": 67.4, "r²SCAN": 70.1, "PBEsol": 67.4, "LDA": 66.5}, "steepest_slope_as_a_field_there_and_back_MV_per_cm": {"r²SCAN+rVV10": [13.4, 12.8], "r²SCAN": [14.4, 13.6], "PBEsol": [14.5, 14.0], "LDA": [14.3, 14.4]}, "reversed_state's_energy_meV_per_formula_unit": {"r²SCAN+rVV10": 2.2, "r²SCAN": 2.6, "PBEsol": 1.8, "LDA": 1.5}, "r²SCAN+rVV10": {"anions'_mean_travel_against_the_cations_A": 0.714, "effective_charge_of_an_anion_over_that_travel_e": -2.0, "images": {"charge_switched_uC_per_cm2": [0.0, 8.9, 19.0, 31.9, 47.8, 66.2, 85.3, 101.9, 115.3, 125.8, 134.7], "energy_meV_per_formula_unit": [0.0, 6.9, 29.1, 65.1, 99.6, 113.2, 100.1, 68.7, 33.2, 9.4, 2.2], "largest_force_left_eV_per_A": 0.08}}, "top": {"r²SCAN+rVV10": {"a_b_c_A": [5.283, 5.009, 5.02], "volume_per_cation_site_A3": 33.21, "by_element": {"Ca": {"coordination": 6.4, "bond_A": 2.299, "bader_charge_e": 1.58}, "Zr": {"coordination": 6.2, "bond_A": 2.132, "bader_charge_e": 2.67}, "Mo": {"coordination": 5.6, "bond_A": 1.917, "bader_charge_e": 2.84}, "O": {"coordination": 3.0, "bond_A": 2.103, "bader_charge_e": -1.31}}, "mean_anion_shifts_from_fluorite_A": {"tetragonal_along_a": 0.369, "polar_along_c": 0.618, "antipolar_along_c": 0.618}}, "gap_eV": {"r²SCAN+rVV10": 2.25, "HSE06": 3.22}}}}, "easiest_uniform_route": {"r²SCAN+rVV10": "by the tetragonal structure", "r²SCAN": "by the tetragonal structure", "PBEsol": "by the tetragonal structure", "LDA": "by the tetragonal structure", "HSE06": "by the tetragonal structure"}, "lowest_free_path_found": {"search": "PET-MAD relaxed 14 paths, towards 3 reversed states. The one that was kept, by its r²SCAN+rVV10 top, began as the route by the tetragonal structure, taken as a moving front. It has 2 high summits in PET-MAD, of which r²SCAN+rVV10 refined 1.", "barrier_meV_per_formula_unit": {"r²SCAN+rVV10": 9.4, "r²SCAN": 4.3, "PBEsol": 11.2, "LDA": 12.7, "HSE06": 0.5}, "note": "Its rows of oxygen are in step at its top, as at a saddle of uniform reversal, though a single atom can lead the motion there. That top is lower than the bands above found.", "PET-MAD": {"deepest_well_on_the_way_under_both_polar_states_meV_per_formula_unit": 14}, "r²SCAN+rVV10": {"barrier_eV_per_cell": 0.3, "rows_of_oxygen_at_the_top": {"under a fifth of the way": 4, "on their way": 4, "over four fifths of the way": 0}}, "top": {"r²SCAN+rVV10": {"a_b_c_A": [5.295, 5.089, 5.106], "volume_per_cation_site_A3": 34.4, "by_element": {"Ca": {"coordination": 6.8, "bond_A": 2.318, "bader_charge_e": 1.59}, "Zr": {"coordination": 6.3, "bond_A": 2.133, "bader_charge_e": 2.69}, "Mo": {"coordination": 4.8, "bond_A": 1.871, "bader_charge_e": 2.86}, "O": {"coordination": 3.0, "bond_A": 2.109, "bader_charge_e": -1.31}}, "mean_anion_shifts_from_fluorite_A": {"tetragonal_along_a": 0.344, "polar_along_c": 0.172, "antipolar_along_c": 0.171}}, "gap_eV": {"r²SCAN+rVV10": 2.38, "HSE06": 3.39}}}, "changes": {"from": "ZrO2, stress-free", "the barrier to uniform reversal by the tetragonal structure, in meV per formula unit": {"r²SCAN+rVV10": -27.2, "r²SCAN": -30.4, "PBEsol": -24.8, "LDA": -20.1, "HSE06": -33.4, "methods_agree_on_the_sign": "yes"}, "the barrier to uniform reversal with the layers changing roles, in meV per formula unit": "Not compared, as the two cases' bands pass by different structures halfway.", "the barrier to uniform reversal across the cation planes, in meV per formula unit": {"r²SCAN+rVV10": -15.8, "r²SCAN": -16.5, "PBEsol": -17.1, "LDA": -15.7, "HSE06": -19.6, "methods_agree_on_the_sign": "yes"}, "the barrier on the lowest free path found, in meV per formula unit": {"r²SCAN+rVV10": -32.8, "r²SCAN": -36.5, "PBEsol": -30.4, "LDA": -25.6, "HSE06": -40.4, "methods_agree_on_the_sign": "yes"}, "the polarisation that reverses by the tetragonal structure, in μC/cm²": {"r²SCAN+rVV10": -1.5, "r²SCAN": -3.0, "PBEsol": -1.6, "LDA": -0.6, "methods_agree_on_the_sign": "yes"}, "the polarisation that reverses across the cation planes, in μC/cm²": {"r²SCAN+rVV10": 0.9, "r²SCAN": 2.3, "PBEsol": 1.2, "LDA": 0.4, "methods_agree_on_the_sign": "yes"}}, "r²SCAN+rVV10_structure_at_the_top_by_the_tetragonal_structure": {"cell_A": [[10.562, 0.0, 0.0], [0.0, 10.198, 0.0], [0.0, 0.0, 10.197]], "fractional_positions": {"Ca": "0.0101 0.0050 0.0125; 0.5115 0.4925 0.5122", "Zr": "0.0109 0.0080 0.5056; 0.9859 0.2475 0.2573; 0.9952 0.2431 0.7563; 0.0028 0.5052 0.0072; 0.0061 0.5034 0.5106; 0.9917 0.7496 0.2604; 0.9850 0.7481 0.7607; 0.2391 0.0118 0.2503; 0.2362 0.0030 0.7567; 0.2598 0.2398 0.9967; 0.2666 0.2377 0.5059; 0.2380 0.5004 0.7603; 0.2626 0.7542 0.0131; 0.2536 0.7482 0.5066; 0.5091 0.0093 0.0148; 0.5100 0.9981 0.5022; 0.5036 0.2479 0.2680; 0.4917 0.2395 0.7565; 0.5044 0.5102 0.0073; 0.5062 0.7489 0.2577; 0.7450 0.0113 0.2565; 0.7523 0.0005 0.7695; 0.7604 0.2483 0.0053; 0.7583 0.2434 0.5168; 0.7359 0.5064 0.2566; 0.7431 0.4991 0.7574; 0.7651 0.7571 0.0103; 0.7579 0.7365 0.5048", "Mo": "0.2303 0.5046 0.2623; 0.4833 0.7401 0.7572", "O": "0.1451 0.1508 0.1399; 0.1114 0.1418 0.3846; 0.1434 0.1299 0.6306; 0.1233 0.1474 0.8777; 0.0706 0.4100 0.1753; 0.1708 0.4001 0.3980; 0.0911 0.3867 0.6535; 0.1653 0.3991 0.9172; 0.1587 0.6261 0.1442; 0.1026 0.6367 0.3870; 0.1480 0.6292 0.6340; 0.0980 0.6387 0.8900; 0.1084 0.8761 0.1683; 0.1734 0.9012 0.4173; 0.0771 0.8917 0.6610; 0.1742 0.8887 0.9058; 0.3938 0.1449 0.1324; 0.3641 0.0929 0.3860; 0.3930 0.1121 0.6310; 0.3631 0.1014 0.8855; 0.3140 0.3947 0.1602; 0.4067 0.3357 0.4074; 0.3371 0.3578 0.6610; 0.4161 0.3534 0.9128; 0.4050 0.6404 0.1286; 0.3370 0.6011 0.3705; 0.3991 0.6250 0.6498; 0.3491 0.6130 0.8885; 0.3541 0.8903 0.1400; 0.4206 0.8348 0.4199; 0.3262 0.8489 0.6678; 0.4267 0.8444 0.8994; 0.6411 0.1372 0.1342; 0.6099 0.1269 0.3853; 0.6450 0.1071 0.6327; 0.6087 0.1452 0.8887; 0.5668 0.4041 0.1667; 0.6700 0.3726 0.3959; 0.6053 0.3650 0.6668; 0.6680 0.4115 0.9247; 0.6490 0.6360 0.1260; 0.6143 0.6368 0.3781; 0.6476 0.6312 0.6419; 0.5889 0.6503 0.8762; 0.5948 0.8949 0.1617; 0.6665 0.8901 0.4128; 0.5639 0.8671 0.6703; 0.6636 0.9057 0.9204; 0.8818 0.1273 0.1402; 0.8593 0.1113 0.3893; 0.8974 0.1151 0.6351; 0.8575 0.1276 0.8780; 0.8310 0.3671 0.1563; 0.9222 0.3492 0.4193; 0.8440 0.3605 0.6588; 0.9164 0.3610 0.9072; 0.8997 0.6272 0.1316; 0.8575 0.6061 0.3842; 0.8957 0.6147 0.6345; 0.8474 0.6170 0.8862; 0.8434 0.8651 0.1629; 0.9205 0.8516 0.4164; 0.8203 0.8543 0.6580; 0.9006 0.8618 0.8955"}}, "notes_on_the_results": {"doubts": ["The free path reaches the same state as the route by the tetragonal structure over a lower top whose rows are also in step, so that band's barrier may be only an upper bound. The rest of the free path needn't be uniform, though.", "In PET-MAD the free path passes through a structure 14 meV per formula unit below both polar states. The barrier that is given counts from the start, and the climb out of that structure is larger.", "On the free path HSE06 has only a point at the r²SCAN+rVV10 top, and is much lower there. Its own top may lie elsewhere on that path and be higher."]}, "run_times": ["tighter r²SCAN+rVV10 relaxations of the phases in our DFT code, 12 runs (96 atoms): 45 to 102 s each on 8 vCPUs (AMD EPYC 9755, Intel Xeon 6975P-C).", "one route's r²SCAN+rVV10 relaxations and elastic bands in our DFT code, with starts and steps from PET-MAD, 4 runs (96 atoms): 786 to 2,043 s each on 8 vCPUs (AMD EPYC 9755).", "a search for paths with PET-MAD, and its r²SCAN+rVV10 saddles in our DFT code, 2 runs (96 atoms): 696 to 1,042 s each on 16 vCPUs (AMD EPYC).", "r²SCAN+rVV10 single points in our DFT code, with a search for lower electronic states and Bader charges (96 atoms): 1,078 s on 8 vCPUs (AMD EPYC).", "the phases, bands and saddle relaxed again in r²SCAN, in our DFT code, with steps from PET-MAD (96 atoms): 1,463 s on 8 vCPUs (AMD EPYC).", "tighter r²SCAN relaxations of the phases in our DFT code (96 atoms): 222 s on 8 vCPUs (AMD EPYC 9755).", "r²SCAN single points in our DFT code, with a search for lower electronic states (96 atoms): 871 s on 8 vCPUs (AMD EPYC 9755).", "the phases, bands and saddle relaxed again in PBEsol, in our DFT code, with steps from PET-MAD (96 atoms): 1,106 s on 8 vCPUs (AMD EPYC).", "tighter PBEsol relaxations of the phases in our DFT code (96 atoms): 183 s on 8 vCPUs (AMD EPYC 9755).", "PBEsol single points in our DFT code, with a search for lower electronic states (96 atoms): 192 s on 8 vCPUs (AMD EPYC 9755).", "the phases, bands and saddle relaxed again in LDA, in our DFT code, with steps from PET-MAD (96 atoms): 1,255 s on 8 vCPUs (AMD EPYC).", "tighter LDA relaxations of the phases in our DFT code (96 atoms): 124 s on 8 vCPUs (AMD EPYC 9755).", "LDA single points in our DFT code, with a search for lower electronic states (96 atoms): 157 s on 8 vCPUs (AMD EPYC 9755).", "HSE06 single points in our DFT code, with a search for lower electronic states, 2 runs (96 atoms): 45 to 59 s each on one H100.", "r²SCAN+rVV10 single points in our DFT code, with a search for lower electronic states and Berry phases (96 atoms): 1,179 s on 8 vCPUs (AMD EPYC).", "r²SCAN single points in our DFT code, with a search for lower electronic states and Berry phases (96 atoms): 2,541 s on 8 vCPUs (AMD EPYC 9755).", "PBEsol single points in our DFT code, with a search for lower electronic states and Berry phases (96 atoms): 791 s on 8 vCPUs (AMD EPYC 9755).", "LDA single points in our DFT code, with a search for lower electronic states and Berry phases (96 atoms): 514 s on 8 vCPUs (AMD EPYC 9755).", "r²SCAN+rVV10 single points in our DFT code, with a search for lower electronic states, 2 runs (96 atoms): 169 to 223 s each on 8 vCPUs (AMD EPYC 9755)."]}